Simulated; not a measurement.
{"formula": "C6H5AgN2O2S", "space_group": "P2_12_12_1", "property": "band gap", "method": {"name": "HSE06, without phonons or spin–orbit coupling, but for the values that name the coupling", "program": "dft", "known_error": "In our tests on 80 compounds of Cu or Ag, HSE06 missed the measured gap by 0.35 eV on average, and was usually too narrow."}, "notes": ["HSE06's band edges were sought on its k-mesh, at points where the ground state's bands lie at or near their edges, and where its own levels pointed to a narrower gap. So a place that symmetry doesn't fix is usually taken from those bands, and is only rough.", "Coordinates of k are in the reciprocal axes of the conventional cell."], "structure": {"cell": {"a": 4.956, "b": 7.248, "c": 19.721}, "sites": [["Ag", "4a", 0.0837, 0.1243, 0.2022], ["C", "4a", 0.0165, 0.5849, 0.0159], ["C", "4a", 0.0366, 0.3214, 0.6702], ["C", "4a", 0.121, 0.6403, 0.8256], ["C", "4a", 0.1263, 0.9711, 0.3833], ["C", "4a", 0.2189, 0.4524, 0.0127], ["C", "4a", 0.2325, 0.3285, 0.0661], ["O", "4a", 0.0178, 0.5039, 0.854], ["O", "4a", 0.1614, 0.3599, 0.2918], ["N", "4a", 0.0591, 0.3361, 0.118], ["N", "4a", 0.1553, 0.0963, 0.4322], ["H", "4a", 0.0054, 0.1858, 0.5243], ["H", "4a", 0.1367, 0.3309, 0.6212], ["H", "4a", 0.1174, 0.7801, 0.5693], ["H", "4a", 0.1929, 0.3211, 0.7096], ["H", "4a", 0.1442, 0.5529, 0.47], ["S", "4a", 0.1552, 0.0276, 0.8138]], "relaxed_in": "r²SCAN+rVV10", "starting_structure": "a measured one from the Crystallography Open Database"}, "values": {"band_gap_eV": 3.4, "gap_type": "direct", "valence_top_at": "near k = (0.38, 0, 0)", "conduction_bottom_at": "near k = (0.38, 0, 0)", "least_direct_gap_eV": 3.4, "band_gap_with_spin_orbit_eV": 3.36}, "ground_state": {"method": "r²SCAN+rVV10", "program": "dft", "energy_above_hull_meV_per_atom": 267, "band_gap_eV": 2.29, "magnetic_order": "none"}, "notes_on_the_results": {"notes": ["The gap with spin–orbit coupling is HSE06's, less the 0.04 eV that the coupling takes from the gap in r²SCAN on this structure.", "The remaining notes are on the crystal's structure and ground state.", "Its volume ends 5% smaller than in the measured structure from which it began. The calculation leaves out thermal and zero-point expansion."]}, "run_times": {"this_property": ["HSE06 single point with band energies (68 atoms, 18 k-points, bands at 8 k-points): 83 s on 32 vCPUs (AMD EPYC).", "r²SCAN single point, 2 runs (68 atoms): 11 s (16 k-points) and 44 s (72 k-points) on 16 vCPUs (AMD EPYC).", "r²SCAN single point with band energies, 2 runs (68 atoms, 16 k-points): 26 s (bands at 17 k-points) and 38 s (bands at 40 k-points) on 16 vCPUs (AMD EPYC).", "r²SCAN+SOC single point with band energies (68 atoms, 16 k-points, with a search for the band edges over many further k-points): 4.2 min on 16 vCPUs (AMD EPYC).", "Together these used 2.4 vCPU-hours.", "Of these, the runs added for a study of the band edges with spin–orbit coupling (methods run: r²SCAN, r²SCAN+SOC) used 98 vCPU-minutes.", "A calculation may also rest on runs that weren't added for it."]}}